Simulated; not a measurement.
{"formula": "BaMnGa3", "space_group": "Pm-3m", "property": "magnetic ordering temperature, exchange couplings and magnons", "method": {"name": "r²SCAN linear response, with a classical Monte Carlo", "program": "The DFT code and UppASD 6.0.2"}, "notes": ["The spins are turned slightly, with all the electrons free to relax, and the energy is mapped on E = −Σ J e·e over pairs of unit vectors, so a positive J favours parallel spins.", "The response is on a k-mesh of 125 points, with 112 empty bands and a smearing of 0.05 eV.", "The Curie–Weiss temperature is much rougher than an ordering temperature, and can have the wrong sign where couplings compete.", "A coupling's neighbours are the number of such pairs that an atom of its first site has, on average.", "The remaining notes are on the crystal's structure and ground state.", "r²SCAN can give a metal moments that are too large, or that the real one lacks, and can choose the wrong order."], "caution": "Some of these results are doubtful; see the notes after them.", "values": {"neel_temperature_K": 1180, "mean_field_temperature_K": 1520, "curie_weiss_temperature_K": -994, "model_keeps_the_order": true, "magnon_bandwidth_meV": 489, "fastest_magnon_speed_km_per_s": 190, "mean_spins_with_what_they_induce_μB": {"Mn": 1.71}, "chief_couplings": [{"pair": "Mn–Mn", "distance_Å": 4.82, "neighbours": 6, "spins": "opposed", "J_meV": -53.9}, {"pair": "Mn–Mn", "distance_Å": 6.82, "neighbours": 12, "spins": "parallel", "J_meV": 6.1}, {"pair": "Mn–Mn", "distance_Å": 8.35, "neighbours": 8, "spins": "opposed", "J_meV": 0.9}]}, "structure": {"cell": {"a": 4.821}, "sites": [["Ba", "1a", 0, 0, 0], ["Mn", "1b", 0.5, 0.5, 0.5], ["Ga", "3c", 0, 0.5, 0.5]], "relaxed_in": "r²SCAN", "starting_structure": "a calculated one from the Alexandria database"}, "ground_state": {"method": "r²SCAN", "program": "dft", "energy_above_hull_meV_per_atom": 81, "magnetic_order": "antiferromagnetic"}, "notes_on_the_results": {"notes": ["In this calculation it is a metal.", "All of one atom's couplings add up to: Mn +393 meV. In such a sum each counts as positive where it favours this order. The model fades them out between 7 and 14 Å, and each sum is of the faded ones, though the chief couplings are given whole. In the model, parallel spins lie 325 meV per spin above this order, with the structure held.", "In the model this order is stable against every small turn, so no spiral, canting or other order lies lower.", "The magnons are from linear spin-wave theory without anisotropy. The higher magnons would be broadened by the electrons' spin flips."]}, "run_times": {"this_property": ["r²SCAN single point (10 atoms, 4×4×4 k-mesh, spin-polarised, light settings): 9 s on 4 vCPUs (Intel Xeon).", "r²SCAN single point with exchange couplings (10 atoms, 5×5×5 k-mesh, spin-polarised): 1.9 min on 16 vCPUs (Intel Xeon).", "UppASD, classical Heisenberg Monte Carlo temperature scan with the model's ground state and spin waves (2 spins and 92 couplings per cell, supercells of some thousands of spins): 26 s on 16 vCPUs (Intel Xeon).", "Together these used 39 vCPU-minutes."]}}